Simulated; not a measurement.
{"formula": "Ba2SrGa2As4", "space_group": "C2/m", "property": "relaxed structure and formation energy", "method": {"name": "r²SCAN+rVV10", "program": "dft", "known_error": "On compounds with a large volume per atom in our tests, it missed measured formation enthalpies by 0.06 eV per atom and volumes by 1.7% on average. Its competing phases and elements may have used one too. Put on one zero, their energies agreed within 0.13 meV per atom in nine of ten, but about one magnetic run in fifty ended in another state."}, "notes": ["A learned potential took the relaxation's first steps, and DFT finished it. No distortion of lower symmetry was looked for, except any that an order of spins or orbitals brings, so the crystal may be unstable against one.", "The hull is built from a list of measured and predicted phases of these elements, in the same method. Most of those were relaxed by a learned potential and then loosely by DFT, which in a few left the potential's cell as it was.", "A label such as As1 counts that element's sites, in the structure's order.", "Our list of phases has no other structure of this formula, so none was compared."], "caution": "Some of these results are doubtful; see the notes after them.", "values": {"formation_energy_eV_per_atom": -1.058, "energy_above_hull_meV_per_atom": 20, "cohesive_energy_eV_per_atom": 3.8, "band_gap_eV": 0.16, "gap_is_direct": false, "least_direct_gap_eV": 0.2, "density_g_per_cm3": 5.31, "volume_Å3_per_atom": 27.84, "magnetic_order": "none", "dimensions_of_bonding": 3, "is_polar": false, "nearest_neighbours_Å": {"Ga–As": 2.41, "Sr–As": 3.09, "Ba–As": 3.28}, "neighbours": {"Ba": "7 As at 3.28 to 3.62 Å", "Sr": "6 As (4 at 3.09 and 2 at 3.24 Å) [SrAs₆ octahedron, angles 85 to 95°]", "Ga": "4 As (1 at 2.41, 2 at 2.59 and 1 at 2.61 Å) [GaAs₄ tetrahedron, angles 101 to 118°]", "As1": "3 Ga (2 at 2.59 and 1 at 2.61 Å), 1 Sr at 3.24 Å and 3 Ba (2 at 3.45 and 1 at 3.62 Å)", "As2": "1 Ga at 2.41 Å, 2 Sr at 3.09 Å and 4 Ba (2 at 3.28 and 2 at 3.44 Å)"}, "shortest_distances_of_other_pairs_Å": {"Ga–Ga": 3.32, "Sr–Ga": 3.5, "Ba–Ga": 3.78, "Ba–Ba": 3.93}, "lowest_mixture_of_other_formulas": [{"formula": "Ba7Ga4As9", "space_group": "Pmmn", "share_of_atoms": 0.593, "formation_energy_eV_per_atom": -1.121, "structure_is_from": "the Materials Project"}, {"formula": "Sr3Ga2As4", "space_group": "C2/c", "share_of_atoms": 0.333, "formation_energy_eV_per_atom": -1.06, "structure_is_from": "the Materials Project"}, {"formula": "BaGa2As2", "space_group": "P2_1/c", "share_of_atoms": 0.074, "formation_energy_eV_per_atom": -0.814, "structure_is_from": "the Materials Project"}], "energy_above_that_mixture_meV_per_atom": 20}, "structure": {"cell": {"a": 16.206, "b": 4.212, "c": 7.814, "beta": 110.04}, "sites": [["Ba", "4i", 0.1275, 0, 0.5511], ["Sr", "2a", 0, 0, 0], ["Ga", "4i", 0.3325, 0, 0.0261], ["As", "4i", 0.2122, 0, 0.1787], ["As", "4i", 0.4736, 0, 0.2663]], "relaxed_in": "r²SCAN+rVV10", "before_relaxation": {"source": "a calculated one from the Alexandria database", "space_group": "C2/m", "cell": {"a": 16.375, "b": 4.327, "c": 7.804, "beta": 109.64}, "sites": [["Ba", "4i", 0.1299, 0, 0.5547], ["Sr", "2a", 0, 0, 0], ["Ga", "4i", 0.3324, 0, 0.0242], ["As", "4i", 0.2114, 0, 0.1795], ["As", "4i", 0.4745, 0, 0.2706]]}}, "notes_on_the_results": {"notes": ["With a gap as narrow as this crystal's, r²SCAN+rVV10 can put the wrong valley lowest, as it does in Ge.", "Through its 7 As, Ba shares faces with 3 Ba and 1 Sr, edges with 4 Ba, 1 Sr and 3 Ga, and corners with 6 Sr and 7 Ga. Through its 6 As, Sr shares faces with 2 Ba, edges with 2 Ba, 2 Sr and 4 Ga, and corners with 12 Ba and 2 Ga. Through its 4 As, Ga shares edges with 3 Ba, 2 Sr and 2 Ga, and corners with 7 Ba, 1 Sr and 2 Ga (Ga–As–Ga 109°).", "The formation energy is relative to bcc Ba, fcc Sr (ferromagnetic in r²SCAN+rVV10, unlike the real metal; the moments lower that metal by about 8 meV per Sr atom), α-Ga and grey As.", "No moments survive from a start with parallel spins.", "The band gap is indirect, from a point near k = (1, 0.1, 0) to the zone-boundary point k = (1, 0, 0). At their nearest, the two edges' k-points lie 0.15 Å⁻¹ apart. The least direct gap lies at the zone-boundary point k = (1, 0, 0). Here k is in the reciprocal axes of the conventional cell.", "In r²SCAN+rVV10, a gap as narrow as this crystal's is often half the real one, or less."]}, "run_times": {"relaxation_and_ground_state": ["The learned potential PET-MAD, first guess at the structure, which DFT may not use (9 atoms): 13 s on 4 vCPUs (AMD EPYC).", "r²SCAN+rVV10 single point, 4 runs (9 atoms): from 11 s (60 k-points, light settings) to 19 s (160 k-points) on 4 vCPUs (AMD EPYC), summing to 60 s.", "r²SCAN+rVV10 relaxation (9 atoms, 80 k-points, 6 steps): 17 s on 16 vCPUs (Intel Xeon).", "r²SCAN+rVV10 single point with band energies (9 atoms, 96 k-points, bands at 138 k-points): 11 s on 16 vCPUs (AMD EPYC).", "r²SCAN+rVV10 single point with band energies (9 atoms, 96 k-points, bands at 31 k-points): 22 s on 4 vCPUs (AMD EPYC).", "Together these used 14 vCPU-minutes."]}}